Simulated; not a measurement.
{"formula": "Ag7Zr6F31", "space_group": "R-3", "property": "electric field gradients and quadrupole couplings", "method": {"name": "r²SCAN", "program": "dft", "known_error": "In our tests on 74 crystals, 83 quadrupole couplings of various elements lay typically 10% from the measured ones, and within 25% four times in five, though small ones can be far off."}, "notes": ["The gradients are for atoms at rest. Vzz is the tensor's principal value of largest size. A coupling is the size of eQVzz/h, for the isotope's tabulated quadrupole moment Q (Stone, IAEA, INDC(NDS)-0833, 2021). A site's number counts its element's sites in the structure's order.", "The remaining notes are on the crystal's structure and ground state.", "r²SCAN puts Cu's and Ag's filled d levels too high, so such a compound's gap is typically 1 to 2 eV too narrow, and can close."], "caution": "Some of these results are doubtful; see the notes after them.", "values": {"sites": {"Ag1": {"Vzz_1e21_V_per_m2": 3.65, "asymmetry": 0.0}, "Ag2": {"Vzz_1e21_V_per_m2": 2.89, "asymmetry": 0.91}, "Zr": {"Vzz_1e21_V_per_m2": 8.64, "asymmetry": 0.12, "Vzz_axis": "at 68° to its shortest bond (to F)", "isotope": "91Zr", "quadrupole_coupling_size_MHz": 36.8, "highest_NQR_line_MHz": 11.0}, "F1": {"Vzz_1e21_V_per_m2": -0.199, "asymmetry": 0.0}, "F2": {"Vzz_1e21_V_per_m2": 5.41, "asymmetry": 0.73}, "F3": {"Vzz_1e21_V_per_m2": 8.89, "asymmetry": 0.31}, "F4": {"Vzz_1e21_V_per_m2": 5.4, "asymmetry": 0.4}, "F5": {"Vzz_1e21_V_per_m2": 8.92, "asymmetry": 0.21}, "F6": {"Vzz_1e21_V_per_m2": 6.0, "asymmetry": 0.36}}}, "structure": {"cell": {"a": 13.959, "c": 9.751}, "sites": [["Ag", "3a", 0, 0, 0], ["Ag", "18f", 0.0287, 0.4453, 0.6568], ["Zr", "18f", 0.0541, 0.8661, 0.3292], ["F", "3b", 0, 0, 0.5], ["F", "18f", 0.0229, 0.4475, 0.9261], ["F", "18f", 0.0363, 0.9108, 0.7174], ["F", "18f", 0.0413, 0.429, 0.4032], ["F", "18f", 0.048, 0.2104, 0.4976], ["F", "18f", 0.0547, 0.8752, 0.1175]], "relaxed_in": "r²SCAN", "starting_structure": "a measured one from the Crystallography Open Database"}, "ground_state": {"method": "r²SCAN", "program": "dft", "energy_above_hull_meV_per_atom": 0, "magnetic_order": "none"}, "notes_on_the_results": {"notes": ["Among the atoms of Zr, Vzz lies along 3 different directions.", "Where the asymmetry is near 1, Vzz's sign and axis say little."]}, "run_times": {"this_property": ["r²SCAN single point with electric field gradients (44 atoms, 80 k-points): 19 s on 16 vCPUs (AMD EPYC)."]}}